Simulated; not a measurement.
{"formula": "VRu3P2", "space_group": "Pmc2_1", "property": "relaxed structure and formation energy", "method": {"name": "r²SCAN", "program": "dft", "known_error": "On magnetic metals in our tests, it missed measured formation enthalpies by 0.08 eV per atom and volumes by 2% on average. Its competing phases and elements may have used one too. Put on one zero, their energies agreed within 0.13 meV per atom in nine of ten, but about one magnetic run in fifty ended in another state."}, "notes": ["A learned potential took the relaxation's first steps, and DFT finished it. No distortion of lower symmetry was looked for, except any that an order of spins or orbitals brings, so the crystal may be unstable against one.", "The hull is built from a list of measured and predicted phases of these elements, in the same method. Most of those were relaxed by a learned potential and then loosely by DFT, which in a few left the potential's cell as it was.", "In our tests the cohesive energies of 22 transition metals missed by 0.4 eV per atom on average, and a compound carries its elements' errors in proportion.", "The states at the Fermi level are averaged over about 0.1 eV.", "A label such as Ru1 counts that element's sites, in the structure's order.", "The formation energy is relative to bcc V, hcp Ru and black P (measured enthalpies usually start from red P or else from white P, which lies higher).", "Our list of phases has no other structure of this formula, so none was compared.", "r²SCAN can give a metal moments that are too large, or that the real one lacks, and can choose the wrong order."], "values": {"formation_energy_eV_per_atom": -0.66, "energy_above_hull_meV_per_atom": 0, "cohesive_energy_eV_per_atom": 5.72, "band_gap_eV": 0.0, "states_at_fermi_level_per_eV_per_atom": 0.26, "unenhanced_sommerfeld_coefficient_mJ_per_K2_per_mol_of_atoms": 0.62, "density_g_per_cm3": 8.79, "volume_Å3_per_atom": 13.1, "magnetic_order": "antiferromagnetic", "kind_of_order_is_decided_in_this_method": true, "net_moment_μB_per_formula_unit": 0.0, "dimensions_of_bonding": 3, "is_polar": true, "nearest_neighbours_Å": {"Ru–P": 2.25, "V–P": 2.43}, "neighbours": {"V": "5 P (1 at 2.43, 2 at 2.60 and 2 at 2.74 Å), 8 Ru at 2.79 to 2.90 Å and 2 V at 3.27 Å [1 more P at 3.45 Å]", "Ru1": "4 P (1 at 2.25 and 3 at 2.34 Å), 6 Ru (2 at 2.76, 2 at 2.80 and 2 at 2.88 Å) and 2 V at 2.79 and 2.85 Å [RuP₄ tetrahedron, angles 101 to 116°]", "Ru2": "4 P (1 at 2.29, 2 at 2.32 and 1 at 2.37 Å), 4 Ru (2 at 2.76, 1 at 2.77 and 1 at 2.85 Å) and 4 V (2 at 2.85 and 2 at 2.86 Å) [RuP₄ tetrahedron, angles 99 to 116°]", "Ru3": "5 P (1 at 2.34, 2 at 2.65 and 2 at 2.73 Å), 6 Ru at 2.77 to 2.88 Å and 2 V at 2.90 Å", "P1": "8 Ru (4 at 2.25 to 2.34 and 4 at 2.65 to 2.73 Å) and 1 V at 2.43 Å", "P2": "5 Ru (1 at 2.29, 3 at 2.34 and 1 at 2.37 Å) and 4 V (2 at 2.60 and 2 at 2.74 Å)"}, "lowest_mixture_of_other_formulas": [{"formula": "VRuP", "space_group": "Pnma", "share_of_atoms": 0.5, "formation_energy_eV_per_atom": -0.798, "structure_is_by_analogy": true}, {"formula": "Ru3P2", "space_group": "P-3m1", "share_of_atoms": 0.417, "formation_energy_eV_per_atom": -0.557, "structure_is_from": "Alexandria"}, {"formula": "Ru", "share_of_atoms": 0.083}], "energy_above_that_mixture_meV_per_atom": -29}, "structure": {"cell": {"a": 3.795, "b": 6.778, "c": 6.113}, "sites": [["V", "2a", 0, 0.0857, 0], ["Ru", "2a", 0, 0.3188, 0.3756], ["Ru", "2b", 0.5, 0.1878, 0.6694], ["Ru", "2b", 0.5, 0.4057, 0.0533], ["P", "2a", 0, 0.3684, 0.7546], ["P", "2b", 0.5, 0.1324, 0.2863]], "relaxed_in": "r²SCAN", "before_relaxation": {"source": "a calculated one from the Alexandria database", "space_group": "Pmc2_1", "cell": {"a": 3.818, "b": 6.827, "c": 6.117}, "sites": [["V", "2a", 0, 0.0868, 0], ["Ru", "2a", 0, 0.3185, 0.3757], ["Ru", "2b", 0.5, 0.1846, 0.6675], ["Ru", "2b", 0.5, 0.4067, 0.0513], ["P", "2a", 0, 0.3662, 0.7589], ["P", "2b", 0.5, 0.1333, 0.2836]]}}, "notes_on_the_results": {"notes": ["Through its 5 P, V shares edges with 4 V and 8 Ru, and corners with 4 V (V–P–V 140°) and 12 Ru. Through its 4 P, Ru1 shares edges with 2 V and 6 Ru, and corners with 6 V and 10 Ru (Ru–P–Ru 108 to 134°). Through its 4 P, Ru2 shares edges with 4 V and 4 Ru, and corners with 2 V and 14 Ru (Ru–P–Ru 110 to 142°). Through its 5 P, Ru3 shares edges with 2 V and 10 Ru, and corners with 4 V and 12 Ru (Ru–P–Ru 118 to 142°).", "The relaxed crystal is itself among the listed phases, one from Alexandria.", "It has no gap, as the valence and conduction bands overlap, by at least 0.25 eV."]}, "run_times": {"relaxation_and_ground_state": ["The learned potential PET-OMat, first guess at the structure, which DFT may not use (12 atoms): 12 s on 4 vCPUs (AMD EPYC).", "r²SCAN single point (12 atoms, 60 k-points, spin-polarised): 50 s on 4 vCPUs (AMD EPYC).", "r²SCAN single point (12 atoms, 300 k-points, spin-polarised, light settings): 38 s on 16 vCPUs (AMD EPYC).", "r²SCAN relaxation, 2 runs (12 atoms, 224 k-points, spin-polarised): 24 s (6 steps) and 31 s (5 steps) on 16 vCPUs (AMD EPYC).", "r²SCAN single point (12 atoms, 300 k-points, light settings): 25 s on 4 vCPUs (AMD EPYC).", "r²SCAN single point, 18 runs (spin-polarised): from 14 s (12 atoms, 320 k-points, light settings) to 53 s (24 atoms, 180 k-points, light settings) on 16 vCPUs (AMD EPYC), summing to 9.1 min.", "r²SCAN single point with band energies, 3 runs (12 atoms, 540 k-points, spin-polarised): from 34 s (bands at 37 k-points) to 74 s (bands at 407 k-points) on 16 vCPUs (AMD EPYC), summing to 2.4 min.", "Together these used 3.6 vCPU-hours."]}}